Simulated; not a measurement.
{"formula": "Dy2O3", "space_group": "Ia-3", "property": "Bader charges", "method": {"name": "r²SCAN, with Bader's analysis of the density", "program": "our DFT code", "known_error": "In our tests on ten compounds of lanthanides with 4f in the core, our DFT code's charge on the lanthanide was 0.03 to 0.08 e higher than VASP's, and no other element's differed by more."}, "notes": ["A Bader charge is not an oxidation state: in a salt it's usually smaller, and in an alloy it also counts how the atoms share the space.", "Our own script averages the atoms' charges, and gives any maximum of the density on a bond between two like atoms of a non-metal or metalloid to those atoms.", "The remaining notes are on the crystal's structure and ground state.", "Dy is calculated as trivalent, with its 4f electrons held in the core, so their moment and levels are left out. Its PAW file is pslibrary's, regenerated with an added f projector that was set by agreement with VASP.", "The gap in r²SCAN is usually too narrow, but the 4f levels that are left out, above all Pr's and Tb's, can really lie inside a wide gap, and make the real one narrower still."], "caution": "The crystal's structure or ground state is in some doubt; see the notes after the results.", "structure": {"cell": {"a": 10.598}, "sites": [["Dy", "8a", 0, 0, 0], ["Dy", "24d", 0.2825, 0, 0.25], ["O", "48e", 0.0986, 0.141, 0.6295]], "relaxed_in": "r²SCAN", "starting_structure": "a calculated one from the Materials Project"}, "values": {"mean_charges_e": {"Dy": 2.16, "O": -1.44}, "mean_basin_volumes_Å3": {"Dy": 14.0, "O": 15.4}}, "ground_state": {"method": "r²SCAN", "program": "our DFT code", "energy_above_hull_meV_per_atom": 0, "magnetic_order_without_4f_moments": "none"}, "notes_on_the_results": {"notes": ["The remaining notes are on the crystal's structure and ground state.", "Only estimates put some other structures of this formula higher, so one may still be lower. They rest partly on a stored DFT result in VASP's r²SCAN+rVV10, shifted by a fit to the scale of our DFT code's r²SCAN, and partly on a structure that a learned potential relaxed, and DFT didn't."]}, "run_times": {"this_property": ["Our DFT code, r²SCAN single point with Bader charges (40 atoms, 4×4×4 k-mesh): 13 s on 16 vCPUs (AMD EPYC)."]}}